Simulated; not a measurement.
{"formula": "W2Cr3Fe", "space_group": "R-3m", "property": "plasma frequency and Fermi velocity", "method": {"name": "r²SCAN", "program": "The DFT code and BoltzTraP2 26.3.1", "known_error": "In our tests on 28 metals, its plasma frequencies missed the measured ones by 13% in the median and were mostly too high, most of all in the magnets Fe and FeSn, at 1.7 and 2.6 times the measured."}, "notes": ["BoltzTraP2 interpolated the bands from 5761 irreducible k-points. The sums over the Fermi surface are at 300 K, without spin–orbit coupling. The plasma frequency is Drude's, unscreened. All electrons are taken to have one mean free path λ, which isn't calculated. Correlations that make electrons heavier are left out.", "These are the figures of the magnetic order that is given, and can change much with that order.", "The remaining notes are on the crystal's structure and ground state.", "r²SCAN puts the magnetic metals Cr, Fe and Co too low in energy beside many of their compounds, so one that has been made can seem unstable, most of all where that element is among its competing phases.", "r²SCAN can give a metal moments that are too large, or that the real one lacks, and can choose the wrong order."], "structure": {"cell": {"a": 4.711, "c": 12.024}, "sites": [["W", "6c", 0, 0, 0.376], ["Cr", "9d", 0.5, 0, 0.5], ["Fe", "3a", 0, 0, 0]], "relaxed_in": "r²SCAN", "starting_structure": "a calculated one from the Alexandria database"}, "values": {"plasma_frequency_eV": 3.52, "rms_fermi_velocity_1e5_m_per_s": 2.62, "resistivity_times_mean_free_path_1e-16_ohm_m2": 12.0, "lowest_plasma_frequency_eV": 2.8, "highest_plasma_frequency_eV": 3.83, "resistivity_times_mean_free_path_along_best_axis_1e-16_ohm_m2": 10.6, "resistivity_times_mean_free_path_along_worst_axis_1e-16_ohm_m2": 16.2, "spin_polarisation_of_current_percent": 8}, "ground_state": {"method": "r²SCAN", "program": "dft", "energy_above_hull_meV_per_atom": 228, "magnetic_order": "ferromagnetic"}, "notes_on_the_results": {"notes": ["The plasma frequency is 3.83 eV in the ab plane and 2.80 along c, with a root mean square of 3.52.", "The resistivity times λ is 10.6 × 10⁻¹⁶ Ω m² in the ab plane and 16.2 along c, with a harmonic mean of 12.0.", "The mean plasma frequency is 2.58 eV for the majority spin and 2.39 eV for the minority spin, which add in squares. In these sums the two spins have 0.28 and 0.61 states per eV and atom, with root-mean-square velocities of 3.43 and 2.15 × 10⁵ m/s. With one relaxation time, the current's spin polarisation is 8%, in favour of the majority spin."]}, "run_times": {"this_property": ["r²SCAN single point with band energies, 17 runs (6 atoms, 11×11×11 k-mesh, spin-polarised): from 9 s (bands at 111 k-points) to 23 s (bands at 682 k-points) on 16 vCPUs (AMD EPYC), summing to 4.8 min.", "BoltzTraP2, band interpolation and Boltzmann transport, 4 runs (6 atoms, 12 bands): from 7 s (111 irreducible k-points) to 38 s (2,045 irreducible k-points) on 4 vCPUs (AMD EPYC), summing to 64 s.", "BoltzTraP2, band interpolation and Boltzmann transport (6 atoms, 12 bands, 5,761 irreducible k-points): 3.0 min on 32 vCPUs (AMD EPYC).", "Together these used 2.9 vCPU-hours."]}}